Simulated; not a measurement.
{"formula": "YRuB", "space_group": "P-6m2", "property": "electric field gradients and quadrupole couplings", "method": {"name": "r²SCAN", "program": "dft", "known_error": "In our tests on 74 crystals, 83 quadrupole couplings of various elements lay typically 10% from the measured ones, and within 25% four times in five, though small ones can be far off."}, "notes": ["The gradients are for atoms at rest. Vzz is the tensor's principal value of largest size. A coupling is the size of eQVzz/h, for the isotope's tabulated quadrupole moment Q (Stone, IAEA, INDC(NDS)-0833, 2021)."], "caution": "Some of these results are doubtful; see the notes after them.", "structure": {"cell": {"a": 3.633, "c": 4.256}, "sites": [["Y", "1a", 0, 0, 0], ["Ru", "1d", "1/3", "2/3", 0.5], ["B", "1f", "2/3", "1/3", 0.5]], "relaxed_in": "r²SCAN", "starting_structure": "a calculated one from the Alexandria database"}, "values": {"sites": {"Y": {"Vzz_1e21_V_per_m2": -7.98, "asymmetry": 0.0}, "Ru": {"Vzz_1e21_V_per_m2": -1.26, "asymmetry": 0.0, "isotope": "101Ru", "quadrupole_coupling_size_MHz": 14.0, "highest_NQR_line_MHz": 4.2}, "B": {"Vzz_1e21_V_per_m2": 1.28, "asymmetry": 0.0, "Vzz_axis": "along c", "isotope": "11B", "quadrupole_coupling_size_MHz": 1.25, "highest_NQR_line_MHz": 0.626}}}, "ground_state": {"method": "r²SCAN", "program": "dft", "energy_above_hull_meV_per_atom": 65, "magnetic_order": "none"}, "notes_on_the_results": {"notes": ["By Löwdin's projections, B's p orbital along the axis of Vzz holds 0.81 electrons, and the two across it 0.87 each on average. These counts move charge from anions to cations, so they compare only between sites with like neighbours, and to about 0.03 electron. In our tests an imbalance of under 0.2 electron followed the gradient poorly.", "At Y and Ru, a coarser mesh of k-points may change the gradient by up to a quarter, or by 0.04 × 10²¹ V/m² where it is small."]}, "run_times": {"this_property": ["r²SCAN single point with electric field gradients (3 atoms, 24,986 k-points): 13 s on 16 vCPUs (Intel Xeon).", "r²SCAN single point with electric field gradients (3 atoms, 10,051 k-points): 25 s on 4 vCPUs (Intel Xeon).", "r²SCAN single point (3 atoms, 5,184 k-points): 21 s on 4 vCPUs (Intel Xeon).", "Together these used 6.5 vCPU-minutes."]}}